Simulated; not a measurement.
{"formula": "Y2RhAu", "space_group": "Amm2", "property": "optical response and colour of a metal", "method": {"name": "r²SCAN", "program": "dft", "known_error": "In our tests on 21 metals, its reflectance near 633 nm missed the measured one by 4 percentage points in the median, but by 19 to 28 in copper, TiN and AuAl₂, and in an earlier test by 38 in VN."}, "notes": ["The spectrum is that of independent particles, without local fields or spin–orbit coupling. The free electrons' damping isn't calculated, but taken as 0.1 eV. The transitions between bands are smeared by 0.1 eV, and their lifetimes, which would smooth peaks and dips, are left out.", "A reflectance is a flat surface's at normal incidence, and the colour is that of its mirror reflection in daylight. They and ε are means over polarisations. The film is free-standing and has that mean ε, and the sunlight is AM1.5G. The sphere is far smaller than the wavelength, and a value for a range is a mean over photon energy. The dip is the lowest clear local minimum from 390 to 750 nm, and its place is only rough.", "r²SCAN puts the filled d bands of Au too high, so any transitions from them begin too low, in a true metal by some tenths of an eV.", "The lowest plasmon is taken as the first energy at which ε₁ rises through zero with an ε₂ under 2, or under 5 if that zero is sharp. The strongest peak of energy loss can lie far higher. Over 8 eV ε₁ often grazes zero, so the plasmon can be many eV wide, and another zero could have counted. Its energy hasn't been tested against measurement."], "structure": {"cell": {"a": 4.508, "b": 3.786, "c": 10.51}, "sites": [["Y", "2a", 0, 0, 0], ["Y", "2b", 0.5, 0, 0.2794], ["Rh", "2a", 0, 0, 0.7325], ["Au", "2b", 0.5, 0, 0.5603]], "relaxed_in": "r²SCAN", "starting_structure": "a calculated one from the Alexandria database"}, "values": {"unscreened_plasma_energy_of_free_electrons_eV": 4.18, "least_unscreened_plasma_energy_over_polarisations_eV": 3.38, "polarisation_of_plasmon_and_onset": "along a", "lowest_plasmon_eV": 12.0, "interband_onset_eV": null, "reflectance_percent": {"450 nm": 53, "550 nm": 50, "633 nm": 54, "650 nm": 54}, "permittivity_at_633_nm": {"ε1": -1.6, "ε2": 17}, "dip_in_reflectance": {"wavelength_nm": 540, "reflectance_percent": 50}, "interband_ε2": {"0.5 eV": 46, "0.75 eV": 51, "1 eV": 33, "1.25 eV": 25, "1.5 eV": 19, "2 eV": 16, "3 eV": 12, "5 eV": 5.3}, "plasmonic_quality_−ε1/ε2_at_633_nm": 0.09, "colour_CIELAB": {"L*": 77, "a*": 2, "b*": -1, "C*": 2}, "sunlight_absorbed_by_an_opaque_piece_percent": 41, "daylight_through_a_10_nm_film_percent": 27, "width_of_hyperbolic_range_eV": 0.0, "absorption_of_a_small_sphere_in_water_um2_per_um3": {"400 to 700 nm": 18, "700 to 1350 nm": 6.1}, "mean_interband_ε2_from_800_to_2500_nm": 34}, "ground_state": {"method": "r²SCAN", "program": "dft", "energy_above_hull_meV_per_atom": 22, "magnetic_order": "none"}, "notes_on_the_results": {"notes": ["The free electrons' plasma energy is 4.18 eV (4.7 along a, 4.4 along b and 3.4 along c). The plasmon is given for light polarised along a, where the crystal conducts best. That polarisation's ε₁ first rises through zero at 1.63 eV, but with an ε₂ of 16 that is too damped to count as a plasmon. The lowest zero that is sharp, or has little loss, is the plasmon at 12.00 eV.", "Up to 8 eV, the mean ε₂ of the transitions between bands has a local peak of 49 at 0.7 eV. For light polarised along a, the ε₂ of the transitions between bands is already over 1 at 0.3 eV, the lowest energy that is looked at, so no onset is given. A clear window, in which it stays under 1 just above the plasmon, is looked for only where the plasmon lies under 5 eV.", "At 633 nm, by axis, ε is 0.07 + 17i along a, −7.9 + 15i along b and 3.0 + 20i along c. Depending on the polarisation, it reflects 51% along a, 62% along b and 51% along c, a contrast of 11 points.", "The absorption of a small sphere of it in water has no strong, clear peak between 0.5 and 5 eV, but rises to 77 μm² per μm³ by 5 eV. The sphere's plasmon needs ε₁ near −3.5 and a small ε₂.", "From 4.49 eV to 6.06 eV, ε₁ is negative for one polarisation and positive for another, and that is the widest of several such stretches. But to count as hyperbolic it has to be larger in size than ε₂ in both, and no such range is 0.05 eV wide. Within that stretch it comes nearest at 4.80 eV, where ε is −2.2 + 5.0i along a, 1.2 + 5.3i along b and −1.7 + 6.5i along c."]}, "run_times": {"this_property": ["r²SCAN single point with independent-particle optics (4 atoms, 672 k-points, 336-point k-mesh for the optics, 71 bands, k·p interpolation between the k-points): 41 s on 4 vCPUs (AMD EPYC)."]}}